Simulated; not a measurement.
{"formula": "MgCr2O4", "space_group": "Fd-3m", "property": "relaxed structure and ground state", "method": {"name": "PBEsol", "program": "dft", "in_general": "The crystal is relaxed with density functional theory in a plane-wave PAW code, using PBEsol, a GGA functional, with spin. DFT starts from a learned potential's guess (PET-MAD or PET-OMat) where that lies near the starting structure, and from the starting structure too where the guess goes far. A few collinear magnetic orders are tried wherever a moment survives, and the relaxation keeps the starting symmetry unless such an order lowers it. All this is at 0 K, for perfectly ordered crystals, without zero-point energy, spin–orbit coupling, a Hubbard U or long-range dispersion forces."}, "structure": {"origin_choice": 2, "cell": {"a": 8.291}, "sites": [["Mg", "8a", 0.125, 0.125, 0.125], ["Cr", "16d", 0.5, 0.5, 0.5], ["O", "32e", 0.2613, 0.2613, 0.2613]], "relaxed_in": "PBEsol", "starting_structure": "a measured one from the Crystallography Open Database", "before_relaxation": {"space_group": "Fd-3m", "origin_choice": 2, "cell": {"a": 8.327}, "sites": [["Mg", "8a", 0.125, 0.125, 0.125], ["Cr", "16d", 0.5, 0.5, 0.5], ["O", "32e", 0.2589, 0.2589, 0.2589]]}}, "values": {"volume_Å3_per_atom": 10.18, "density_g_per_cm3": 4.48, "formation_energy_eV_per_atom": -2.243, "band_gap_eV": 1.64, "least_direct_gap_eV": 1.64, "magnetic_order": "antiferromagnetic", "net_spin_moment_μB_per_formula_unit": 0.0, "largest_atomic_spin_moment_μB": 2.29}, "measured": ["Measured at an unlisted temperature: a = 8.329 Å (Tarantino et al., IUCrJ, 2016; COD 1543900). The relaxed volume is 1.4% smaller. In the measured cell, the relaxed fractional coordinates put every atom within 0.01 Å of its measured place.", "The calculation began from the structure of COD 1533115 (Ehrenberg et al., Powder Diffraction 17, 230, 2002)."], "notes_on_the_results": {"notes": ["Relaxed MgCr₂O₄: space group Fd-3m, 14 atoms in the primitive cell, 10.18 Å³ per atom, 4.48 g/cm³", "Neighbours: Mg has 4 O at 1.96 Å [MgO₄ tetrahedron]. Cr has 6 O at 1.98 Å [CrO₆ octahedron, angles 84 to 96°]. O has 1 Mg at 1.96 Å and 3 Cr at 1.98 Å. The shortest Cr–Cr distance is 2.93 Å, Mg–Cr 3.44 Å and Mg–Mg 3.59 Å.", "Formation energy: −2.243 eV per atom, from hcp Mg (space group P6_3/mmc), bcc Cr (space group Im-3m) and O₂ molecules.", "Magnetism: antiferromagnetic, with no net moment. Spins are opposed in 2/3 of the Cr–Cr pairs at 2.93 Å. The spins form (210) layers 0.9 Å apart, two up and two down. The moments within atomic spheres, whose radii are about 0.4 of each atom's shortest bond and so grow with it, are Cr ±2.29 μB.", "This is the lowest state found from six collinear starts. On the structure relaxed from parallel spins, rougher runs with fewer k-points give the states these energies in meV per Cr, by the share of Cr–Cr pairs that are opposed: this order (2/3 at 2.94 Å and 1/3 at 5.10 Å), −69; 2/3 at 2.94 Å and 2/3 at 5.10 Å, −65; half at 2.94 Å and half at 5.10 Å, −50; 1/3 at 2.94 Å and 2/3 at 5.10 Å, −37; parallel, 0. With each relaxed and with the full k-points, this state lies 82 meV per Cr below parallel spins. The list leaves out the state without moments, which lies at +1186.", "This order strains the crystal by up to 0.8% and shifts atoms by up to 0.03 Å, which is averaged out in the structure above.", "Band gap (PBEsol): 1.64 eV, direct. That is in the zone of the magnetic cell, which is twice as large as the crystal's primitive cell and folds its bands."]}, "run_times": {"this_calculation": ["The learned potential PET-OMat, first guess at the structure, which DFT may not use (14 atoms): 10 s on 4 vCPUs (Intel Xeon).", "PBEsol single point, 12 runs: from 2 s (14 atoms, 5×5×5 k-mesh, light settings) to 20 s (28 atoms, 150 k-points, spin-polarised) on 4 vCPUs (AMD EPYC), summing to 80 s.", "PBEsol relaxation (14 atoms, 5×5×5 k-mesh, spin-polarised, 5 steps): 7 s on 4 vCPUs (AMD EPYC).", "PBEsol relaxation, 2 runs (28 atoms, 36 k-points, spin-polarised): 11 s (5 steps) and 11 s (6 steps) on 16 vCPUs (Intel Xeon).", "PBEsol single point with band energies, 3 runs (28 atoms, 150 k-points, spin-polarised): from 13 s (bands at 23 k-points) to 38 s (bands at 65 k-points) on 16 vCPUs, summing to 67 s.", "Together these used 30 vCPU-minutes."]}}